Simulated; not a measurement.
{"formula": "C5H4CaN2O5", "space_group": "P2_1/c", "property": "refractive index and optical absorption", "method": {"name": "r²SCAN+rVV10 by independent particles, moved to HSE06's gap, without excitons, local fields, phonons or spin–orbit coupling", "program": "dft", "known_error": "In our tests on 54 crystals with direct gaps over 1.2 eV, it missed the refractive index measured below the gap by 3% on average, while Abbe numbers were about a quarter too high, and absorption near the edge was often only half the measured."}, "notes": ["Local fields, which are strong in a molecule or a molecular ion, would lower the index most along its bonds, and can halve the birefringence, though they hardly changed a carbonate's.", "The onsets share the error of HSE06's gap. In our tests on 150 semiconductors to which it gave 1 to 4 eV, HSE06 missed the measured gap by 0.3 eV on average, and was up to about 1 eV too narrow in ionic ones.", "The remaining notes are on the crystal's structure and ground state.", "The gap in r²SCAN+rVV10 is typically 20 to 30% too narrow, by our tests."], "values": {"refractive_index_at_long_wavelengths": 1.78, "electronic_permittivity": 3.16, "refractive_index_at_589_nm": 1.82, "refractive_index_at_589_nm_by_polarisation": {"at 12° from a": 1.57, "along b": 1.87, "at 32° from c": 2.0}, "birefringence_at_long_wavelengths": 0.368, "birefringence_at_589_nm": 0.424, "abbe_number": 23, "onset_of_direct_absorption_at_1_per_μm_eV": 3.93, "onset_above_band_gap_eV": 0.19, "onset_of_direct_absorption_at_10_per_μm_eV": 4.17, "direct_absorption_at_589_nm_per_μm": 0, "efficiency_of_an_ideal_solar_cell_0.5_μm_thick_by_direct_absorption_percent": 0.1}, "structure": {"cell": {"a": 6.302, "b": 9.731, "c": 11.205, "beta": 109.73}, "sites": [["Ca", "4e", 0.0862, 0.054, 0.1728], ["C", "4e", 0.0967, 0.231, 0.9083], ["C", "4e", 0.1952, 0.1385, 0.4712], ["C", "4e", 0.2371, 0.5812, 0.9705], ["C", "4e", 0.323, 0.1, 0.5943], ["C", "4e", 0.4467, 0.1727, 0.7128], ["O", "4e", 0.0321, 0.2279, 0.7893], ["O", "4e", 0.0729, 0.1306, 0.975], ["O", "4e", 0.3113, 0.6028, 0.4244], ["O", "4e", 0.4182, 0.1979, 0.2151], ["O", "4e", 0.422, 0.6034, 0.6979], ["N", "4e", 0.147, 0.0238, 0.396], ["N", "4e", 0.3447, 0.5397, 0.0892], ["H", "4e", 0.2283, 0.6872, 0.9409], ["H", "4e", 0.381, 0.6011, 0.5163], ["H", "4e", 0.4282, 0.6217, 0.3878], ["H", "4e", 0.4291, 0.6038, 0.1649]], "relaxed_in": "r²SCAN+rVV10", "starting_structure": "a measured one from the Crystallography Open Database"}, "ground_state": {"method": "r²SCAN+rVV10", "program": "dft", "energy_above_hull_meV_per_atom": 121, "magnetic_order": "none"}, "notes_on_the_results": {"notes": ["Every transition is moved up by 0.79 eV, which makes the least direct gap 3.74 eV, as in HSE06. That is also its band gap.", "The transition across r²SCAN+rVV10's least direct gap, at Γ, is forbidden or nearly so: its Kane energy 2|p|²/m is under 0.01 eV. The first transition at that point whose mean Kane energy is 1 eV or more lies 0.45 eV higher.", "Some polarisation reaches 1 per μm at 3.87 eV, and at 5.17 eV all of them do, a spread of 1.30 eV. The first polarisation lies at 40° from c and the last at 8° from a, 78° apart.", "Up to 11 eV, the mean ε₂, smoothed by 0.1 eV, has peaks of 2.3 at 4.3 eV, 3.1 at 6.1 eV and 1.9 at 8.7 eV."]}, "run_times": {"this_property": ["HSE06 single point with band energies (68 atoms, 16 k-points, bands at 5 k-points): 40 s on 32 vCPUs (AMD EPYC).", "r²SCAN+rVV10 single point with independent-particle optics (68 atoms, 24 k-points, 12-point k-mesh for the optics, 328 bands, k·p interpolation between the k-points): 67 s on 16 vCPUs (AMD EPYC).", "r²SCAN+rVV10 single point with independent-particle optics (68 atoms, 24 k-points, 1 k-point for the optics, 114 empty bands): 35 s on 16 vCPUs (AMD EPYC).", "Together these used 49 vCPU-minutes."]}}